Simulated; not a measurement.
{"formula": "BaFe2Ga9", "space_group": "P6/mmm", "property": "optical response and colour of a metal", "method": {"name": "r²SCAN", "program": "dft", "known_error": "In our tests on 21 metals, its reflectance near 633 nm missed the measured one by 4 percentage points in the median, but by 19 to 28 in copper, TiN and AuAl₂, and in an earlier test by 38 in VN."}, "notes": ["The spectrum is that of independent particles, without local fields or spin–orbit coupling. The free electrons' damping isn't calculated, but taken as 0.1 eV. The transitions between bands are smeared by 0.1 eV, and their lifetimes, which would smooth peaks and dips, are left out.", "A reflectance is a flat surface's at normal incidence, and the colour is that of its mirror reflection in daylight. They and ε are means over polarisations. The film is free-standing and has that mean ε, and the sunlight is AM1.5G. The sphere is far smaller than the wavelength, and a value for a range is a mean over photon energy.", "These are the figures of the magnetic order that is given, and can change much with that order. The plasma energy and colour can be far off if the moments are false.", "The lowest plasmon is taken as the first energy at which ε₁ rises through zero with an ε₂ under 2, or under 5 if that zero is sharp. The strongest peak of energy loss can lie far higher. Over 8 eV ε₁ often grazes zero, so the plasmon can be many eV wide, and another zero could have counted. Its energy hasn't been tested against measurement.", "The remaining notes are on the crystal's structure and ground state.", "r²SCAN puts the magnetic metals Cr, Fe and Co too low in energy beside many of their compounds, so one that has been made can seem unstable, most of all where that element is among its competing phases.", "r²SCAN can give a metal moments that are too large, or that the real one lacks, and can choose the wrong order."], "caution": "The crystal's structure or ground state is in some doubt; see the notes after the results.", "structure": {"cell": {"a": 8.011, "c": 3.833}, "sites": [["Ba", "1a", 0, 0, 0], ["Fe", "2c", "1/3", "2/3", 0], ["Ga", "3f", 0.5, 0, 0], ["Ga", "6m", 0.2089, 0.4178, 0.5]], "relaxed_in": "r²SCAN", "starting_structure": "a calculated one, made by putting other elements into a structure from the Materials Project or the Crystallography Open Database and relaxing it with the learned potential PET-OMat"}, "values": {"unscreened_plasma_energy_of_free_electrons_eV": 2.34, "least_unscreened_plasma_energy_over_polarisations_eV": 2.15, "polarisation_of_plasmon_and_onset": "along c", "lowest_plasmon_eV": 13.43, "interband_onset_eV": null, "reflectance_percent": {"450 nm": 59, "550 nm": 63, "633 nm": 61, "650 nm": 60}, "permittivity_at_633_nm": {"ε1": 13, "ε2": 40}, "interband_ε2": {"0.5 eV": 26, "0.75 eV": 28, "1 eV": 31, "1.25 eV": 34, "1.5 eV": 36, "2 eV": 41, "3 eV": 22, "5 eV": 9.0}, "colour_CIELAB": {"L*": 83, "a*": -1, "b*": 3, "C*": 3}, "sunlight_absorbed_by_an_opaque_piece_percent": 41, "daylight_through_a_10_nm_film_percent": 11, "width_of_hyperbolic_range_eV": 0.0, "absorption_of_a_small_sphere_in_water_um2_per_um3": {"400 to 700 nm": 9.0, "700 to 1350 nm": 2.8}, "mean_interband_ε2_from_800_to_2500_nm": 31}, "ground_state": {"method": "r²SCAN", "program": "dft", "energy_above_hull_meV_per_atom": 48, "magnetic_order": "antiferromagnetic"}, "notes_on_the_results": {"notes": ["The free electrons' plasma energy is 2.34 eV (2.1 across c and 2.7 along c). The plasmon is given for light polarised along c, where the crystal conducts best. That polarisation's ε₁ first rises through zero at 0.36 eV, but with an ε₂ of 42 that is too damped to count as a plasmon. The lowest zero that is sharp, or has little loss, is the plasmon at 13.43 eV.", "Up to 8 eV, the mean ε₂ of the transitions between bands has a local peak of 42 at 2.0 eV. For light polarised along c, the ε₂ of the transitions between bands is already over 1 at 0.3 eV, the lowest energy that is looked at, so no onset is given. A clear window, in which it stays under 1 just above the plasmon, is looked for only where the plasmon lies under 5 eV.", "The absorption of a small sphere of it in water has no strong, clear peak between 0.5 and 5 eV, but rises to 54 μm² per μm³ by 5 eV. The sphere's plasmon needs ε₁ near −3.5 and a small ε₂.", "From 2.27 eV to 3.03 eV, ε₁ is negative for one polarisation and positive for another, and that is the widest of several such stretches. But to count as hyperbolic it has to be larger in size than ε₂ in both, and no such range is 0.05 eV wide. Within that stretch it comes nearest at 2.60 eV, where ε is −2.9 + 24i across c and 2.6 + 23i along c.", "The remaining notes are on the crystal's structure and ground state.", "Against the structure on which the magnetic orders were first compared, the lowest one's relaxation strains the crystal by up to 3.2% and shifts atoms by up to 0.05 Å."]}, "run_times": {"this_property": ["r²SCAN single point with independent-particle optics (12 atoms, 468 k-points, 158 bands, k·p interpolation between the k-points, spin-polarised): 64 s on 16 vCPUs (AMD EPYC)."]}}